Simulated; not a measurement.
{"formula": "Ba14Rh3Au6", "space_group": "Cm", "property": "orbital make-up of the electronic states", "method": {"name": "r²SCAN, with Löwdin's projections of the states", "program": "our DFT code", "known_error": "In our tests on 61 crystals, our DFT code and VASP agreed within 0.05 eV on a centre and 1 point on a share nine times in ten, but another choice of orbitals often changes a share by 10 to 60% of itself, and typically moves a centre by 0.1 eV, or by 0.3 for an early metal's d and 0.7 for a metal's p."}, "notes": ["Our DFT code projects the states on free atoms' orbitals, made orthogonal by Löwdin's method, and our own script averages over energy, so counts and shares are approximate.", "A shell's centre is the mean energy of the middle 80% of its filled states, over all its element's atoms, and its marks are the means around their 10% and 90% points. Its count includes its share of the bonds, so a formally empty shell has one too.", "Energies are from the Fermi level, and states are counted down to −12 eV, or −17 for Ba 5p. A shell may have gaps between its marks, so its centre is a mean and needn't be a level. Weight in a distant band can pull a mark far out, and the centre too.", "Densities of states are of both spins, and are converged to about 5%, except beside narrow peaks and in dips. Those at the Fermi level are averaged over about 0.1 eV, so beside a steep edge they take in its tail.", "The rest of the states lies in shells that aren't named, such as most elements' outer s, or in no orbital, as between the atoms. Most metals' empty p shells aren't projected on, so their neighbours' counts and shares take in part of that weight.", "The empty d shell of Ba is projected on for the shares, and not for the counts.", "The d shell of Ba is wide enough to take in part of the neighbours' states, so its weight at the Fermi level can be too high.", "These states are calculated without spin–orbit coupling, which would split Au 5d and Ba 5p."], "structure": {"cell": {"a": 19.941, "b": 11.322, "c": 7.864, "beta": 90.47}, "sites": [["Ba", "2a", 0, 0, 0], ["Ba", "2a", 0.056, 0, 0.4906], ["Ba", "2a", 0.2007, 0, 0.9068], ["Ba", "2a", 0.4115, 0, 0.1158], ["Ba", "2a", 0.6475, 0, 0.6467], ["Ba", "2a", 0.8537, 0, 0.4181], ["Ba", "4b", 0.092, 0.3127, 0.1199], ["Ba", "4b", 0.2457, 0.1767, 0.4389], ["Ba", "4b", 0.3103, 0.3233, 0.9497], ["Ba", "4b", 0.463, 0.1921, 0.6483], ["Rh", "2a", 0.168, 0, 0.2607], ["Rh", "2a", 0.5281, 0, 0.8811], ["Rh", "2a", 0.8875, 0, 0.7703], ["Au", "2a", 0.3393, 0, 0.7106], ["Au", "2a", 0.716, 0, 0.2143], ["Au", "4b", 0.1217, 0.2173, 0.7276], ["Au", "4b", 0.4359, 0.2828, 0.2413]], "relaxed_in": "r²SCAN", "starting_structure": "a calculated one from the Alexandria database"}, "values": {"filled_shells": {"Ba 5p": {"electrons_per_atom": 6.0, "centre_eV": -14.26, "lower_mark_eV": -14.6, "upper_mark_eV": -14.0}, "Rh 4d": {"electrons_per_atom": 9.1, "centre_eV": -1.96, "lower_mark_eV": -2.2, "upper_mark_eV": -1.6}, "Au 5d": {"electrons_per_atom": 9.9, "centre_eV": -4.66, "lower_mark_eV": -4.8, "upper_mark_eV": -4.5}}, "states_at_the_fermi_level_per_eV_per_atom": 0.62, "mean_states_per_eV_per_atom_in_ranges_from_the_fermi_level": {"−1.5 to 0 eV": 0.49, "−0.3 to 0 eV": 0.52, "0 to 0.3 eV": 0.81, "0 to 1.5 eV": 1.06}, "shares_at_the_fermi_level_percent": {"Ba 5d": 67, "Rh 4d": 3, "Au 5d": 1, "the rest": 28}, "states_at_the_fermi_level_per_eV_per_atom_of_its_element": {"Ba 5d": 0.69, "Rh 4d": 0.16, "Au 5d": 0.027}}, "ground_state": {"method": "r²SCAN", "program": "our DFT code", "energy_above_hull_meV_per_atom": 26, "magnetic_order": "none"}, "notes_on_the_results": {"notes": ["Within 1.5 eV of the Fermi level the density of states, per eV and atom and averaged over about 0.1 eV, is highest (1.28) at +0.80 eV. Unaveraged, it is under 0.002, as in a gap or a very light band, from about −1.23 to −1.03 eV."]}, "run_times": {"this_property": ["Our DFT code, r²SCAN single point with density of states, 2 runs (23 atoms, 80 k-points, 441-point k-mesh for the density of states): 12 to 13 min each on 16 vCPUs (Intel Xeon).", "Of these, the runs added for the analysis of the shells (methods run: r²SCAN) used 3.1 vCPU-hours.", "Of these, the runs added for the analysis of the Fermi level (methods run: r²SCAN) used 3.4 vCPU-hours.", "A calculation may also rest on runs that weren't added for it."]}}